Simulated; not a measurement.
{"formula": "Sb4S5Cl2", "space_group": "Pnma", "property": "band gap", "method": {"name": "HSE06, without phonons or spin–orbit coupling, but for the values that name the coupling", "program": "dft", "known_error": "In our tests on 150 semiconductors to which it gave 1 to 4 eV, HSE06 missed the measured gap by 0.3 eV on average, and was up to about 1 eV too narrow in ionic ones."}, "notes": ["HSE06's band edges were sought on its k-mesh, at points where the ground state's bands lie at or near their edges, and where its own levels pointed to a narrower gap. So a place that symmetry doesn't fix is usually taken from those bands, and is only rough.", "The change that spin–orbit coupling makes to the gap is from HSE06 made self-consistent with it.", "Coordinates of k are in the reciprocal axes of the conventional cell."], "structure": {"cell": {"a": 10.712, "b": 9.508, "c": 11.179}, "sites": [["Sb", "4c", 0.0479, 0.25, 0.0559], ["Sb", "4c", 0.4513, 0.25, 0.0081], ["Sb", "8d", 0.2244, 0.0367, 0.6744], ["S", "4c", 0.1809, 0.25, 0.5365], ["S", "8d", 0.0111, 0.5559, 0.6537], ["S", "8d", 0.1788, 0.0504, 0.9889], ["Cl", "4c", 0.222, 0.25, 0.24], ["Cl", "4c", 0.4831, 0.25, 0.6652]], "relaxed_in": "r²SCAN+rVV10", "starting_structure": "a measured one from the Crystallography Open Database"}, "values": {"band_gap_eV": 2.39, "gap_type": "indirect, but nearly direct", "valence_top_at": "near k = (0, 0.22, 0)", "conduction_bottom_at": "Γ", "least_direct_gap_eV": 2.4, "least_direct_gap_at": "Γ", "band_gap_with_spin_orbit_eV": 2.35, "gap_type_with_spin_orbit": "direct, or nearly so", "least_direct_gap_with_spin_orbit_eV": 2.35}, "ground_state": {"method": "r²SCAN+rVV10", "program": "dft", "energy_above_hull_meV_per_atom": 0, "band_gap_eV": 1.89, "band_gap_with_spin_orbit_eV": 1.85, "magnetic_order": "none"}, "notes_on_the_results": {"notes": ["At their nearest, the two edges' k-points lie 0.15 Å⁻¹ apart."]}, "run_times": {"this_property": ["HSE06 single point with band energies, 2 runs (44 atoms, 4 k-points): 25 s (bands at 1 k-point) and 54 s (bands at 5 k-points) on 32 vCPUs (AMD EPYC).", "HSE06+SOC single point with band energies (44 atoms, 4 k-points, bands at 1 k-point): 3.8 min on 32 vCPUs (AMD EPYC).", "Together these used 2.7 vCPU-hours."]}}